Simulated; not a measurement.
{"formula": "Na2ZnSn2S6", "space_group": "Fdd2", "property": "relaxed structure and ground state", "method": {"name": "r²SCAN", "program": "dft", "spin_orbit_shift_from": {"band gap": "r²SCAN+SOC", "formation energy": "r²SCAN+SOC"}, "in_general": "The crystal is relaxed with density functional theory in a plane-wave PAW code, using r²SCAN, a meta-GGA functional, with spin. DFT starts from a learned potential's guess (PET-MAD or PET-OMat) where that lies near the starting structure, and from the starting structure too where the guess goes far. A few collinear magnetic orders are tried wherever a moment survives, and the relaxation keeps the starting symmetry unless such an order lowers it. All this is at 0 K, for perfectly ordered crystals, without zero-point energy, spin–orbit coupling, a Hubbard U or long-range dispersion forces."}, "structure": {"cell": {"a": 13.058, "b": 23.703, "c": 7.329}, "sites": [["Na", "16b", 0.0791, 0.2011, 0], ["Zn", "8a", 0, 0, 0.241], ["Sn", "16b", 0.1224, 0.1115, 0.5138], ["S", "16b", 0.0391, 0.4218, 0.5586], ["S", "16b", 0.0555, 0.364, 0.0729], ["S", "16b", 0.1048, 0.2662, 0.6734]], "relaxed_in": "r²SCAN", "starting_structure": "a measured one from the Crystallography Open Database", "before_relaxation": {"space_group": "Fdd2", "cell": {"a": 12.951, "b": 23.58, "c": 7.285}, "sites": [["Na", "16b", 0.0803, 0.2028, 0], ["Zn", "8a", 0, 0, 0.2381], ["Sn", "16b", 0.1234, 0.1115, 0.511], ["S", "16b", 0.0374, 0.4209, 0.5546], ["S", "16b", 0.0545, 0.364, 0.0696], ["S", "16b", 0.1035, 0.266, 0.6728]]}}, "values": {"volume_Å3_per_atom": 25.78, "density_g_per_cm3": 3.17, "formation_energy_eV_per_atom": -0.853, "cohesive_energy_eV_per_atom": 3.39, "band_gap_eV": 2.2, "least_direct_gap_eV": 2.2, "formation_energy_with_spin_orbit_eV_per_atom": -0.851, "band_gap_with_spin_orbit_eV": 2.2, "magnetic_order": "none"}, "measured": ["Measured at an unlisted temperature: a = 12.951 Å, b = 23.580 Å and c = 7.285 Å (Yohannan and Vidyasagar, Journal of Solid State Chemistry, 2016; COD 1561496). The relaxed volume is 2.0% larger. In the measured cell, the relaxed fractional coordinates put every atom within 0.05 Å of its measured place."], "notes_on_the_results": {"notes": ["Relaxed Na₂ZnSn₂S₆: space group Fdd2, 22 atoms in the primitive cell, 25.78 Å³ per atom, 3.17 g/cm³", "Neighbours: Na has 5 S (4 at 2.82 to 2.93 and 1 at 3.33 Å) [2 more S at 3.91 Å]. Zn has 4 S (2 at 2.34 and 2 at 2.35 Å) [ZnS₄ tetrahedron]. Sn has 4 S at 2.37 to 2.45 Å [SnS₄ tetrahedron, angles 101 to 116°]. S1 has 1 Zn at 2.34 Å, 1 Sn at 2.38 Å (Zn–S–Sn 103°) and 2 Na at 2.93 and 3.33 Å. S2 has 2 Sn at 2.43 and 2.45 Å (102° apart) and 1 Na at 2.87 Å. S3 has 1 Zn at 2.35 Å, 1 Sn at 2.37 Å (Zn–S–Sn 102°) and 2 Na at 2.82 and 2.87 Å. The shortest Na–Sn distance is 3.64 Å, Zn–Sn 3.68 Å and Sn–Sn 3.80 Å.", "Formation energy: −0.853 eV per atom, from bcc Na (space group Im-3m), hcp Zn (space group P6_3/mmc), grey Sn (space group Fd-3m) and orthorhombic S₈ (space group Fddd).", "Magnetism: no moments survive from a start with parallel spins.", "Band gap (r²SCAN): 2.20 eV, direct, at Γ.", "Band gap in r²SCAN, with spin–orbit coupling: 2.20 eV, against 2.20 eV without it. With it the gap is direct, or nearly so.", "In r²SCAN the coupling raises the formation energy by 0.002 eV per atom, to −0.851."]}, "run_times": {"this_calculation": ["r²SCAN single point, 2 runs (22 atoms): 10 s (12 k-points) and 35 s (20 k-points, spin-polarised) on 4 vCPUs (AMD EPYC).", "r²SCAN single point (22 atoms, 75 k-points): 9 s on 16 vCPUs (AMD EPYC).", "r²SCAN relaxation (22 atoms, 20 k-points, 6 steps): 22 s on 16 vCPUs (AMD EPYC).", "r²SCAN single point with band energies (22 atoms, 20 k-points, bands at 27 k-points): 12 s on 16 vCPUs (AMD EPYC).", "r²SCAN single point with band energies, 2 runs (22 atoms, 20 k-points): 18 s (bands at 7 k-points) and 19 s (bands at 8 k-points) on 4 vCPUs (AMD EPYC).", "r²SCAN+SOC single point with band energies (22 atoms, 12 k-points, bands at 8 k-points): 19 s on 16 vCPUs (AMD EPYC).", "Together these used 22 vCPU-minutes."]}}